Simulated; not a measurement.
{"material": "amorphous SiO₂/largely crystalline HfO₂ with an oxide layer of 50% La and 50% Na, at 10.9×10¹⁴ cations/cm²", "family": "thinner and thicker dipole layers between amorphous silica and largely crystalline hafnia", "design": {"dopant": "Na", "codopant": "La", "share": 50, "cations": 12}, "added_cations_1e14_per_cm2": {"La": 5.44, "Na": 5.44}, "method": "Learned potentials made this structure. NEP89 quenched the two films, and PET-MAD relaxed them, and then, with every mass set to 25 u, melted the middle of the stack at 5000 K, held it at 3200 K for 4.5 ps, cooled it to 1400 K in 9 ps and then to 100 K, and relaxed it. r²SCAN at 500 eV (PAW, Γ point, dipole correction) then relaxed it for up to 12 steps, towards 0.12 eV/Å. Atoms tagged 0 stayed where the potentials put them, and those tagged 2 moved as one body. The undoped stacks' and crystalline oxides' values were calculated beforehand in the DFT code, with the same PAW files. A threshold shift is the vacuum step of a blank, which is the same stack with a layer of HfO₂, less this stack's. The blank's layer has as many cations as this one. What HSE06 adds to the blank is taken from a blank with eight. No cell was tested for whether bonds still join the silica to the hafnia.", "check_against_measurements": "At this dose the method failed its check. With La, Al and Y, mean shifts from the blank were 0.37 V off, where predicting no shift gives 0.29, though the three came out in the measured order. From the stack with no layer, which wasn't the check's zero, they were 0.20 V off. The measured values were interpolated or scaled from other doses, and the other elements and quantities are unchecked at this one. Measured with La alone, in other stacks: −55 mV for each 10¹⁴/cm² (Suarez-Segovia et al., IEEE Electron Device Letters), and −0.35 V from a cap of unknown dose (Sato et al., VLSI Symposium 2008). No measured shift was compared for Na.", "limits": "There is no silicon channel, gate metal or fixed charge, and the layer was put at the interface by hand. The potentials have no explicit long-range electrostatics. PET-MAD's energies favour large dipoles more than r²SCAN's do, so it probably exaggerates differences between layers. The slab's free faces can set its gap. The melt's height is fixed by an assumed volume for each oxide, which the added thickness mostly repeats.", "note": "This is one small glass. Its step scatters from glass to glass by 0.6 to 1.2 V, depending on the layer, so only the mean of many is a prediction. A state's shares are as the DFT code divides it among the atoms, and another division would give other shares.", "zero_of_the_shifts": "The blank only adds HfO₂ to HfO₂, which should shift nothing, yet its vacuum step lies 0.41 ± 0.05 V from that of the stack with no layer, for an unknown cause. So the zero of these shifts is unsure by about that much, and those from the blank were mostly more negative than the measured ones.", "threshold_shift_of_all_cells_V": {"mean": -1.613, "standard_error": 0.081, "cells": 126, "mean_from_the_stack_with_no_layer": -1.198}, "r2SCAN": {"vacuum_step_hafnia_less_silica_eV": 0.005, "slab_gap_eV": 3.971, "highest_filled_state_shares": {"O": 0.94, "Si": 0.0, "Hf": 0.05, "La": 0.01, "Na": 0.01}, "lowest_empty_state_shares": {"O": 0.65, "Si": 0.22, "Hf": 0.01, "La": 0.06, "Na": 0.07}, "threshold_shift_V": -1.344, "largest_force_left_eV_per_angstrom": 0.099, "dopants": {"La": {"effective_coordination_number": 4.63, "oxygen_bond_angstrom": 2.383, "share_of_its_oxygens_on_Si": 0.52, "share_of_its_oxygens_on_Hf": 0.43}, "Na": {"effective_coordination_number": 4.19, "oxygen_bond_angstrom": 2.33, "share_of_its_oxygens_on_Si": 0.62, "share_of_its_oxygens_on_Hf": 0.38}}, "Si_O_Si_bridges": 41, "oxygens_on_one_Si": 14, "O_O_bonds": 0}, "structure_from_the_learned_potentials": {"cell_angstrom": [10.5, 10.5, 30.0], "elements": "O O O O O O O O O O Si O O Si O Si O Si Si Si O O Si O Si Si O O O O O O O O O Si Si Si Si O O O O Si Si Si Si O O O O O O Si O Si Si Si O Si Si O O O Si O O O O O O O Hf O O Hf O O O Hf Hf O Hf O Hf Hf Hf Hf O Hf O O Hf O O O Hf Hf Hf O O O O O O O O O O O O Hf Hf O Hf Hf O O O Hf O O Hf O O O O O Hf O O O O O O Hf O O Hf O O O O Hf La O O O O Na La La O La Na Na Na Na La O La O O O O Na O O", "tags": "000000101001100110010111001110000001011111110011010100101011101010111111111211222211112211212122112222211112221211221211111121212122122122112222111111111111111111111111", "positions_angstrom": [[5.554, 1.892, 6.181], [6.562, 4.452, 5.673], [10.26, 9.547, 7.619], [0.335, 1.472, 8.738], [4.855, 10.169, 7.546], [3.696, 0.195, 5.205], [9.425, 2.359, 10.998], [0.95, 10.071, 5.292], [1.486, 9.027, 12.603], [6.982, 8.707, 7.647], [5.445, 3.518, 6.476], [0.481, 1.972, 16.315], [4.276, 0.314, 11.182], [2.313, 3.588, 6.109], [0.058, 5.784, 7.884], [3.7, 6.979, 9.756], [4.147, 5.514, 10.331], [0.138, 5.9, 6.27], [1.889, 1.726, 8.341], [1.106, 3.452, 16.182], [4.656, 7.613, 8.451], [2.128, 6.67, 9.388], [0.848, 8.043, 13.789], [8.089, 3.681, 9.344], [2.177, 0.62, 5.665], [10.296, 10.442, 8.947], [5.758, 4.732, 12.291], [1.991, 7.17, 14.521], [7.692, 1.082, 12.528], [8.821, 9.131, 5.588], [3.919, 3.954, 6.018], [5.776, 3.847, 8.066], [0.394, 7.495, 5.92], [2.238, 0.575, 7.274], [6.264, 9.827, 5.405], [5.009, 9.397, 11.203], [7.304, 8.705, 6.033], [3.301, 1.577, 11.076], [0.522, 6.136, 9.431], [8.098, 3.858, 17.467], [8.862, 10.227, 9.571], [8.447, 4.688, 11.73], [10.252, 6.971, 13.211], [4.209, 4.591, 11.695], [7.601, 5.665, 6.116], [6.919, 4.729, 8.869], [9.263, 1.618, 12.466], [4.024, 8.118, 10.928], [7.612, 5.646, 7.738], [6.703, 5.739, 10.107], [9.173, 5.46, 5.669], [9.773, 2.649, 13.54], [2.057, 3.175, 7.657], [10.387, 9.056, 6.076], [0.919, 9.944, 10.127], [5.102, 0.3, 6.062], [7.064, 5.594, 11.736], [5.566, 8.991, 8.412], [0.159, 4.631, 10.2], [1.034, 10.308, 11.716], [9.225, 3.889, 10.532], [7.103, 7.134, 5.579], [3.106, 4.952, 12.767], [1.957, 2.213, 5.243], [6.526, 0.276, 13.41], [1.336, 4.87, 5.759], [5.993, 9.457, 9.886], [7.324, 6.94, 12.514], [4.048, 2.961, 11.438], [10.088, 7.181, 10.101], [2.932, 1.7, 9.525], [5.978, 9.479, 12.487], [2.882, 5.636, 20.649], [6.433, 9.394, 19.072], [8.245, 7.083, 21.134], [1.302, 7.278, 23.262], [8.537, 4.578, 20.482], [6.312, 4.293, 19.321], [8.302, 5.913, 24.738], [10.052, 4.613, 24.367], [4.804, 2.029, 23.265], [4.804, 5.91, 24.735], [10.009, 5.929, 20.718], [8.235, 1.818, 21.146], [8.11, 2.928, 19.284], [8.377, 8.561, 19.037], [6.55, 9.862, 24.364], [6.555, 4.617, 24.365], [1.295, 7.098, 21.102], [6.495, 0.366, 20.664], [6.551, 8.389, 22.973], [1.314, 1.85, 21.165], [1.301, 2.027, 23.267], [1.286, 9.831, 20.866], [1.301, 8.718, 24.788], [8.3, 0.66, 24.742], [6.715, 5.346, 17.415], [10.094, 0.546, 20.635], [10.05, 9.864, 24.366], [3.053, 3.139, 22.981], [10.052, 3.139, 22.979], [8.299, 8.719, 24.785], [4.806, 3.47, 24.792], [9.97, 7.098, 19.075], [4.753, 8.252, 17.271], [4.835, 9.585, 20.929], [4.841, 6.677, 20.93], [4.799, 0.66, 24.737], [10.052, 8.389, 22.975], [3.052, 8.39, 22.975], [10.03, 2.085, 19.196], [8.302, 7.277, 23.26], [3.126, 0.365, 20.658], [7.194, 10.031, 14.689], [4.801, 7.278, 23.261], [3.053, 4.613, 24.368], [3.12, 9.365, 19.194], [1.303, 5.909, 24.736], [2.975, 6.817, 19.029], [4.757, 8.211, 19.34], [7.877, 6.373, 16.205], [0.994, 4.64, 20.471], [1.339, 8.387, 19.341], [1.404, 8.344, 17.304], [8.303, 3.47, 24.792], [8.374, 9.823, 20.647], [10.049, 5.861, 22.78], [6.805, 6.845, 18.916], [8.302, 2.027, 23.267], [2.354, 3.572, 15.139], [1.302, 3.467, 24.795], [3.045, 0.612, 22.781], [4.838, 1.632, 21.11], [3.052, 5.862, 22.781], [10.048, 0.611, 22.782], [1.589, 2.964, 19.373], [4.802, 8.718, 24.788], [6.549, 0.612, 22.781], [6.74, 5.724, 20.646], [6.821, 1.44, 18.934], [1.299, 0.659, 24.74], [6.554, 5.862, 22.778], [6.555, 3.14, 22.978], [3.051, 9.865, 24.366], [3.099, 6.822, 16.552], [10.224, 9.716, 18.97], [5.376, 1.288, 13.801], [5.172, 1.893, 16.602], [1.984, 1.146, 11.928], [9.04, 8.545, 11.431], [4.602, 3.17, 14.944], [0.094, 10.211, 16.684], [0.065, 4.543, 15.512], [6.073, 10.406, 16.88], [9.926, 5.751, 17.205], [7.404, 1.239, 10.038], [4.777, 2.671, 18.781], [8.911, 3.007, 15.537], [0.856, 4.801, 13.399], [5.055, 5.117, 16.412], [8.235, 7.822, 14.586], [1.473, 4.077, 17.645], [10.077, 0.201, 12.331], [2.779, 1.444, 18.996], [3.331, 3.962, 19.87], [8.654, 7.957, 8.775], [10.399, 8.952, 14.766], [8.373, 9.241, 17.152]]}, "structure_after_r2SCAN": {"cell_angstrom": [10.5, 10.5, 30.0], "elements": "O O O O O O O O O O Si O O Si O Si O Si Si Si O O Si O Si Si O O O O O O O O O Si Si Si Si O O O O Si Si Si Si O O O O O O Si O Si Si Si O Si Si O O O Si O O O O O O O Hf O O Hf O O O Hf Hf O Hf O Hf Hf Hf Hf O Hf O O Hf O O O Hf Hf Hf O O O O O O O O O O O O Hf Hf O Hf Hf O O O Hf O O Hf O O O O O Hf O O O O O O Hf O O Hf O O O O Hf La O O O O Na La La O La Na Na Na Na La O La O O O O Na O O", "tags": "000000101001100110010111001110000001011111110011010100101011101010111111111211222211112211212122112222211112221211221211111121212122122122112222111111111111111111111111", "positions_angstrom": [[5.554, 1.892, 6.181], [6.562, 4.452, 5.673], [10.26, 9.547, 7.619], [0.335, 1.472, 8.738], [4.855, 10.169, 7.546], [3.696, 0.195, 5.205], [9.443, 2.398, 11.009], [0.95, 10.071, 5.292], [1.485, 9.086, 12.624], [6.982, 8.707, 7.647], [5.445, 3.518, 6.476], [0.323, 2.128, 16.376], [4.302, 0.338, 11.123], [2.313, 3.588, 6.109], [0.058, 5.784, 7.884], [3.702, 6.994, 9.761], [4.147, 5.532, 10.334], [0.138, 5.9, 6.27], [1.889, 1.726, 8.341], [1.019, 3.57, 16.21], [4.656, 7.613, 8.451], [2.136, 6.678, 9.376], [0.829, 8.119, 13.818], [8.091, 3.693, 9.346], [2.177, 0.62, 5.665], [10.296, 10.442, 8.947], [5.761, 4.772, 12.285], [1.968, 7.244, 14.546], [7.68, 1.11, 12.49], [8.821, 9.131, 5.588], [3.919, 3.954, 6.018], [5.776, 3.847, 8.066], [0.394, 7.495, 5.92], [2.238, 0.575, 7.274], [6.264, 9.827, 5.405], [5.02, 9.415, 11.208], [7.304, 8.705, 6.033], [3.328, 1.603, 11.059], [0.534, 6.148, 9.425], [8.097, 4.061, 17.52], [8.859, 10.232, 9.565], [8.441, 4.725, 11.719], [10.235, 7.062, 13.211], [4.213, 4.608, 11.695], [7.601, 5.665, 6.116], [6.919, 4.729, 8.869], [9.244, 1.666, 12.477], [4.028, 8.135, 10.933], [7.612, 5.646, 7.738], [6.704, 5.758, 10.091], [9.173, 5.46, 5.669], [9.709, 2.697, 13.569], [2.057, 3.175, 7.657], [10.387, 9.056, 6.076], [0.915, 9.961, 10.137], [5.102, 0.3, 6.062], [7.061, 5.633, 11.724], [5.566, 8.991, 8.412], [0.161, 4.654, 10.196], [1.037, 10.356, 11.721], [9.226, 3.918, 10.534], [7.103, 7.134, 5.579], [3.111, 4.946, 12.772], [1.957, 2.213, 5.243], [6.492, 0.375, 13.408], [1.336, 4.87, 5.759], [6.008, 9.436, 9.889], [7.32, 6.992, 12.48], [4.074, 2.99, 11.389], [10.111, 7.208, 10.082], [2.94, 1.71, 9.512], [5.95, 9.544, 12.515], [2.868, 5.864, 20.703], [6.428, 9.594, 19.158], [8.235, 7.325, 21.171], [1.291, 7.514, 23.315], [8.531, 4.811, 20.534], [6.302, 4.503, 19.381], [8.291, 6.149, 24.79], [10.041, 4.849, 24.419], [4.794, 2.265, 23.318], [4.794, 6.146, 24.787], [9.999, 6.157, 20.768], [8.209, 2.054, 21.198], [8.099, 3.147, 19.347], [8.367, 8.763, 19.137], [6.539, 10.098, 24.417], [6.544, 4.853, 24.418], [1.276, 7.334, 21.154], [6.486, 0.597, 20.722], [6.54, 8.625, 23.025], [1.317, 2.088, 21.212], [1.29, 2.263, 23.319], [1.267, 10.064, 20.928], [1.29, 8.954, 24.84], [8.289, 0.896, 24.794], [6.69, 5.522, 17.476], [10.086, 0.781, 20.687], [10.039, 10.1, 24.418], [3.042, 3.375, 23.033], [10.042, 3.375, 23.031], [8.288, 8.955, 24.837], [4.795, 3.706, 24.844], [9.957, 7.302, 19.108], [4.745, 8.471, 17.342], [4.823, 9.816, 21.001], [4.836, 6.911, 20.982], [4.788, 0.896, 24.789], [10.041, 8.625, 23.028], [3.041, 8.626, 23.027], [10.023, 2.329, 19.271], [8.291, 7.513, 23.312], [3.114, 0.608, 20.716], [7.16, 10.153, 14.7], [4.79, 7.514, 23.313], [3.042, 4.849, 24.42], [3.106, 9.594, 19.275], [1.292, 6.145, 24.788], [2.968, 7.049, 19.088], [4.736, 8.44, 19.425], [7.834, 6.517, 16.208], [0.983, 4.882, 20.482], [1.327, 8.621, 19.41], [1.413, 8.551, 17.362], [8.292, 3.706, 24.844], [8.371, 10.058, 20.719], [10.038, 6.097, 22.832], [6.818, 7.042, 18.952], [8.291, 2.263, 23.319], [2.257, 3.587, 15.144], [1.291, 3.703, 24.847], [3.034, 0.848, 22.833], [4.832, 1.873, 21.159], [3.041, 6.098, 22.833], [10.037, 0.847, 22.834], [1.582, 3.194, 19.419], [4.791, 8.954, 24.841], [6.538, 0.848, 22.833], [6.736, 5.946, 20.691], [6.82, 1.65, 18.977], [1.288, 0.895, 24.792], [6.543, 6.098, 22.83], [6.544, 3.376, 23.03], [3.04, 10.101, 24.418], [3.093, 7.036, 16.624], [10.206, 9.933, 19.028], [5.362, 1.426, 13.75], [5.185, 2.056, 16.612], [2.012, 1.177, 11.914], [9.149, 8.537, 11.486], [4.544, 3.288, 14.984], [0.028, 10.354, 16.714], [0.007, 4.674, 15.513], [6.107, 10.558, 16.948], [9.901, 5.92, 17.232], [7.412, 1.233, 10.082], [4.77, 2.88, 18.821], [8.819, 3.162, 15.56], [0.835, 4.874, 13.428], [5.036, 5.264, 16.46], [8.184, 7.926, 14.585], [1.431, 4.229, 17.643], [10.084, 0.264, 12.327], [2.776, 1.677, 19.044], [3.325, 4.206, 19.906], [8.588, 7.964, 8.86], [10.378, 9.034, 14.782], [8.343, 9.412, 17.226]]}, "run_times": ["melt and quench of 2 cells with the learned potential PET-MAD, 64 runs (168 atoms): 3,001 to 10,819 s each on 4 vCPUs (AMD EPYC, Intel Xeon).", "r²SCAN relaxation, 126 runs (168 atoms): 140 to 1,086 s each on 16 vCPUs (AMD EPYC, Intel Xeon).", "HSE06 single point, 4 runs (168 atoms): 629 to 934 s each on 16 vCPUs (AMD EPYC, Intel Xeon)."]}